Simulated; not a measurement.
{"formula": "ZrS2", "space_group": "C2/m", "property": "orbital make-up of the electronic states", "method": {"name": "r²SCAN, with Löwdin's projections of the states", "program": "our DFT code", "known_error": "In our tests on 61 crystals, our DFT code and VASP agreed within 0.05 eV on a centre and 1 point on a share nine times in ten, but another choice of orbitals often changes a share by 10 to 60% of itself, and typically moves a centre by 0.1 eV, or by 0.3 for an early metal's d and 0.7 for a metal's p."}, "notes": ["Our DFT code projects the states on free atoms' orbitals, made orthogonal by Löwdin's method, and our own script averages over energy, so counts and shares are approximate.", "A shell's centre is the mean energy of the middle 80% of its filled states, over all its element's atoms, and its marks are the means around their 10% and 90% points. Its count includes its share of the bonds, so a formally empty shell has one too.", "Energies are from the valence-band top, and states are counted down to −17 eV. A shell may have gaps between its marks, so its centre is a mean and needn't be a level. Weight in a distant band can pull a mark far out, and the centre too.", "The shares of the highest filled and the lowest empty state are means over any states that are degenerate with them. Those within 0.3 eV can differ, since a flatter band nearby can outweigh that state.", "The rest of the states lies in shells that aren't named, such as most elements' outer s, or in no orbital, as between the atoms. Most metals' empty p shells aren't projected on, so their neighbours' counts and shares take in part of that weight.", "The remaining notes are on the crystal's structure and ground state.", "The gap in r²SCAN is typically 20 to 30% too narrow, by our tests."], "structure": {"cell": {"a": 18.897, "b": 3.716, "c": 5.953, "beta": 90.71}, "sites": [["Zr", "2a", 0, 0, 0], ["Zr", "4i", 0.3349, 0, 0.4908], ["S", "4i", 0.1113, 0, 0.7432], ["S", "4i", 0.219, 0, 0.2685], ["S", "4i", 0.4445, 0, 0.7673]], "relaxed_in": "r²SCAN", "starting_structure": "a calculated one from the Open Quantum Materials Database"}, "values": {"filled_shells": {"Zr 4d": {"electrons_per_atom": 2.5, "centre_eV": null, "lower_mark_eV": null, "upper_mark_eV": -1.2}, "S 3p": {"electrons_per_atom": 4.6, "centre_eV": -2.31, "lower_mark_eV": -3.9, "upper_mark_eV": -0.7}}, "shares_within_0.3_eV_of_the_valence_band_top_percent": {"S 3p": 93, "Zr 4d": 6, "the rest": 2}, "shares_within_0.3_eV_of_the_conduction_band_bottom_percent": {"Zr 4d": 80, "S 3p": 13, "the rest": 6}, "shares_of_the_highest_filled_state_percent": {"S 3p": 97, "Zr 4d": 2, "the rest": 1}, "shares_of_the_lowest_empty_state_percent": {"Zr 4d": 79, "S 3p": 13, "the rest": 8}}, "ground_state": {"method": "r²SCAN", "program": "our DFT code", "energy_above_hull_meV_per_atom": 55, "magnetic_order": "none"}, "notes_on_the_results": {"notes": ["Part of Zr 4d lies far down, among the s bands, which pull its lower mark down to −10.0 eV, and can pull its centre too, which comes out at −3.38 eV, so neither is given as a value.", "The remaining notes are on the crystal's structure and ground state.", "The crystal lies 55 meV per atom above another structure of this formula, one from the Materials Project in space group P-3m1."]}, "run_times": {"this_property": ["Our DFT code, r²SCAN single point with density of states (9 atoms, 245 k-points, 2,250-point k-mesh for the density of states): 51 s on 16 vCPUs (AMD EPYC)."]}}